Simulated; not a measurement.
{"formula": "Sr4IrBi", "space_group": "C2/c", "property": "relaxed structure and formation energy", "method": {"name": "r²SCAN", "program": "dft", "known_error": "On alloys and other crystals with few anions or none in our tests, it missed measured formation enthalpies by 0.05 eV per atom and volumes by 1.5% on average. Its competing phases and elements may have used any of our builds. Put on one zero, their energies agreed within 0.13 meV per atom in nine of ten, but about one magnetic run in fifty ended in another state."}, "notes": ["A learned potential took the relaxation's first steps, and DFT finished it. No distortion of lower symmetry was looked for, except any that an order of spins or orbitals brings, so the crystal may be unstable against one.", "The values with spin–orbit coupling rest on a further run, with no atom moved and the spins started along c. All the others leave it out. In our tests on four compounds of Pb, formation energies lay 0.12 eV per atom below measured enthalpies on average without the coupling, and 0.03 below with it.", "The hull is built from a list of measured and predicted phases of these elements, in the same method. Most of those were relaxed by a learned potential and then loosely by DFT, which in a few left the potential's cell as it was.", "In our tests the cohesive energies of 22 transition metals missed by 0.4 eV per atom on average, and a compound carries its elements' errors in proportion.", "Without spin–orbit coupling, which lowers free atoms of Tl, Pb, Bi and Po, the cohesive energy is too high.", "The states at the Fermi level are averaged over about 0.1 eV.", "A label such as Sr1 counts that element's sites, in the structure's order.", "The formation energy is relative to fcc Sr (ferromagnetic in r²SCAN, unlike the real metal; the moments lower that metal by about 8 meV per Sr atom), fcc Ir and rhombohedral Bi.", "Our list of phases has no other structure of this formula, so none was compared.", "r²SCAN can give a metal moments that are too large, or that the real one lacks, and can choose the wrong order."], "caution": "Some of these results are doubtful; see the notes after them.", "values": {"formation_energy_eV_per_atom": -0.538, "energy_above_hull_meV_per_atom": 82, "cohesive_energy_eV_per_atom": 3.3, "band_gap_eV": 0.0, "states_at_fermi_level_per_eV_per_atom": 0.4, "unenhanced_sommerfeld_coefficient_mJ_per_K2_per_mol_of_atoms": 0.94, "density_g_per_cm3": 5.69, "volume_Å3_per_atom": 36.58, "magnetic_order": "ferromagnetic", "kind_of_order_is_decided_in_this_method": false, "net_moment_μB_per_formula_unit": 0.22, "formation_energy_with_spin_orbit_eV_per_atom": -0.514, "band_gap_with_spin_orbit_eV": 0.0, "states_at_fermi_level_with_spin_orbit_per_eV_per_atom": 0.42, "dimensions_of_bonding": 3, "is_polar": false, "nearest_neighbours_Å": {"Sr–Ir": 3.07, "Sr–Bi": 3.47}, "neighbours": {"Sr1": "2 Ir at 3.14 and 3.17 Å, 2 Bi at 3.47 and 3.53 Å and 8 Sr at 3.65 to 4.25 Å", "Sr2": "2 Ir at 3.07 and 3.12 Å (67° apart), 2 Bi at 3.52 and 3.54 Å and 7 Sr at 3.65 to 4.09 Å", "Ir": "8 Sr at 3.07 to 3.17 Å and 2 Ir at 3.43 Å", "Bi": "8 Sr at 3.47 to 3.54 Å"}, "lowest_mixture_of_other_formulas": [{"formula": "Sr5Bi3", "space_group": "P6_3/mcm", "share_of_atoms": 0.444, "formation_energy_eV_per_atom": -1.086, "structure_is_from": "the Materials Project"}, {"formula": "Sr6Ir", "space_group": "Pnma", "share_of_atoms": 0.311, "formation_energy_eV_per_atom": -0.158, "structure_is_from": "Alexandria"}, {"formula": "SrIr", "space_group": "P6_3/mmc", "share_of_atoms": 0.244, "formation_energy_eV_per_atom": -0.361, "structure_is_by_analogy": true}], "energy_above_that_mixture_meV_per_atom": 82}, "structure": {"cell": {"a": 9.955, "b": 14.72, "c": 6.863, "beta": 119.2}, "sites": [["Sr", "8f", 0.1133, 0.167, 0.0777], ["Sr", "8f", 0.2225, 0.4391, 0.3101], ["Ir", "4e", 0, 0.9996, 0.25], ["Bi", "4e", 0, 0.6335, 0.25]], "relaxed_in": "r²SCAN", "before_relaxation": {"source": "a calculated one from the Alexandria database", "space_group": "C2/c", "cell": {"a": 9.942, "b": 14.792, "c": 6.796, "beta": 117.56}, "sites": [["Sr", "8f", 0.1128, 0.1661, 0.0744], ["Sr", "8f", 0.2215, 0.4373, 0.3153], ["Ir", "4e", 0, 0.9998, 0.25], ["Bi", "4e", 0, 0.6347, 0.25]]}}, "notes_on_the_results": {"notes": ["The magnetic order is undecided, since no order with opposed spins was tried."]}, "run_times": {"relaxation_and_ground_state": ["The learned potential PET-MAD, first guess at the structure, which DFT may not use (12 atoms): 17 s on 4 vCPUs (AMD EPYC).", "r²SCAN single point, 2 runs (12 atoms): 16 s (80 k-points, light settings) and 28 s (24 k-points, spin-polarised) on 4 vCPUs (AMD EPYC).", "r²SCAN single point, 2 runs (12 atoms, 80 k-points, spin-polarised, light settings): 14 to 15 s each on 16 vCPUs (AMD EPYC).", "r²SCAN relaxation, 4 runs (12 atoms): from 18 s (224 k-points, 2 steps) to 78 s (240 k-points, spin-polarised, 3 steps) on 16 vCPUs (AMD EPYC), summing to 2.7 min.", "r²SCAN single point with band energies (12 atoms, 240 k-points, bands at 160 k-points, spin-polarised): 1.7 min on 16 vCPUs (AMD EPYC).", "r²SCAN single point with density of states (12 atoms, 54 k-points, 432-point k-mesh for the density of states, spin-polarised): 37 s on 16 vCPUs (AMD EPYC).", "r²SCAN+SOC single point with density of states (12 atoms, 54 k-points, 432-point k-mesh for the density of states): 3.2 min on 16 vCPUs (AMD EPYC).", "Together these used 2.4 vCPU-hours."]}}